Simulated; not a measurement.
{"step": "CH3CH(CH3)OH* → CH3CH(CH2)OH* + H*", "covered_by": "(MeCp)*, 3 in the cell, or 1.9 a nm²", "abbreviations": {"MeCp": "methylcyclopentadienyl, C6H7"}, "face": "Ir(111)", "about": "Part of a network of reactions for the thermal atomic layer deposition of Ir on itself. The slab was cut from the crystal at rev-vdW-DF2's lattice (a = 3.859 Å), and is 11.1 Å thick, with its lowest 67% of atoms held. In rev-vdW-DF2's tests of this slab with Cl, CO and an adatom, a finer k-mesh than the energies' moved an energy of adsorption by up to 0.02 eV (1.0%), a wider cell (where the site was the same) by 0.05 eV (2.3%), and more held layers by 0.06 eV (2.9%), where the percentages are of those energies' mean size.", "method": "Plane-wave PAW DFT in our DFT code. rev-vdW-DF2 made the structures and vibrations, from starts that learned potentials proposed, and r²SCAN+rVV10, optB88-vdW and RPBE are single points on those structures. optB88-vdW is close kin to rev-vdW-DF2, so their agreement shows little. RPBE has no dispersion, so it binds large fragments too weakly, to the slab and to each other. A star marks what is adsorbed. Energies are electronic, with no zero-point energy unless they say so. PET-MAD ran with D3 dispersion. The slab is Ir150, with its lowest 100 atoms held, in a cell of 1.61 nm² by 27.5 Å, with a dipole correction. Its k-mesh is 2×2 shifted for structures and 3×3 shifted for energies, which are extrapolated from a Gaussian smearing of 0.2 eV. Each energy had a search for lower electronic states. rev-vdW-DF2's also tested for a magnet, and the other methods have spin only where it found one. In a bond or a structure the slab's atoms are marked (s) and the layer's (l), and z is from the slab's highest atom under the layer alone. Atoms count as bonded within 1.22 times the sum of their covalent radii plus 0.1 Å, and hollows of different stacking aren't told apart. Wavenumbers are with the slab held still, so by the reduced mass the stretch of a bond to one of its atoms is too low, by up to about half where that atom is much the lighter. The layer is held still too, so the stretch of a heavy atom's bond to one of its light atoms can be several times too low. The layer's copies are spectators, and whatever the equation names is added to them. Every structure has that same count, which stay whole on the slab but are arranged anew, and its energy is taken against the layer alone, as its own search arranged it, which needn't be the lowest way. What is added can squeeze the spectators into the rest of a small cell, which can cost more than on a wide face at this coverage. Only a metal atom that is added, bare or in a complex, may bond to spectators, and not if one of its ligands is their like. Any other bond to one counts as another species, and so as another step. Whether such a layer would form, or last at a process's temperature, isn't tested here. Each reactant and product is at its lowest found, in a cell of its own with the whole layer.", "the_layer_alone_in_rev-vdW-DF2": {"copies_by_their_bonds": {"C to 1 Ir (×5)": 3}}, "search": "The learned potential PET-MAD began 18 scans and 40 guesses with the bonds half made, tried tops in 112 further arrangements of the spectators, and refined the lowest. DFT tried 3 of its lowest paths, and a lower one may exist. Moves between sites, of the spectators too, are taken to be faster than the step.", "known_errors": ["Against 15 barriers of small molecules on Ru, Rh, Ir and NiAl, derived from measurements (three are those of functionals that match molecular beams, one of them RPBE), the mean absolute error was 0.41 eV (46% of the mean size) in rev-vdW-DF2, 0.50 (55%) in r²SCAN+rVV10, 0.35 (39%) in optB88-vdW and 0.16 (18%) in RPBE. On average rev-vdW-DF2 put the 7 from the gas 0.56 eV (77%) too low, the 5 splittings on the surface 0.29 eV (31%) too low and the 3 recombinations 0.28 eV (22%) too high. In rev-vdW-DF2, 29 differences between them of over 0.2 eV (0.87 on average) were 58% off, and 86% had the right sign. So rev-vdW-DF2 missed our pass mark (0.2 eV and 25%, with differences under 50% off and 85% right in sign). RPBE met it. Trends between faces are barely tested. No measured case had a halogen, a precursor or a large ligand, or was on Mo or a silicide.", "That check is of clean faces. Among spectators only two values were checked, water's binding among O on Ru and CO's barrier to burning among O on Rh (with 0.44 of a layer, against the measured 0.5), and the mean absolute error was 0.18 eV (20% of the mean size) in rev-vdW-DF2, 0.33 (37%) in r²SCAN+rVV10, 0.18 (21%) in optB88-vdW and 0.27 (30%) in RPBE. These are too few for a pass.", "A lower arrangement may exist. A fragment that is no step's reactant has seldom had such a start.", "Of 161 random states and tops on covered faces, a search twice as long from another seed found one lower by over 0.1 eV for 29 (18%), by 1.12 eV at most, and only a higher one for 25. It found one for 1 of the 2 that had none.", "In 14 random cases with no spin in the narrower cells, VASP's r²SCAN+rVV10 gave the saddles' heights over their two ends within 0.008 eV of this program's on average (1.0% of their mean size), and 0.04 eV at worst."], "outcome": "The top is a saddle that was converged on DFT's forces, with a negative curvature along its mode. DFT relaxations from its two sides gave the structures before and after it. Those could stop at 0.05 eV/Å, so either may be a shelf and no true minimum.", "top_above_the_reactants_eV": {"covered": {"rev-vdW-DF2": 0.78, "r²SCAN+rVV10": 0.63, "optB88-vdW": 0.88, "RPBE": 1.42, "range": "0.79 eV, 85% of their mean size (0.25 eV without RPBE)"}, "clean": {"rev-vdW-DF2": 0.66, "r²SCAN+rVV10": 0.59, "optB88-vdW": 0.78, "RPBE": 0.91}}, "top_above_the_free_molecule_eV": {"covered": {"rev-vdW-DF2": 0.14, "r²SCAN+rVV10": -0.12, "optB88-vdW": 0.12, "RPBE": 1.63, "range": "1.75 eV, 348% of their mean size (0.26 eV without RPBE)", "signs": "differ"}, "clean": {"rev-vdW-DF2": -0.2, "r²SCAN+rVV10": -0.5, "optB88-vdW": -0.13, "RPBE": 0.95}}, "rise_of_the_top_from_the_clean_face_eV": {"rev-vdW-DF2": 0.34, "r²SCAN+rVV10": 0.38, "optB88-vdW": 0.25, "RPBE": 0.69, "range": "0.44 eV, 106% of their mean size (0.13 eV without RPBE)", "signs": "agree"}, "rates": {"about": "By transition-state theory, at kT/h over the highest in free energy of the top and the two sides, with no tunnelling, diffusion or count of equivalent paths. Where two fragments meet, a constant is per site, and is to be multiplied by both coverages. The adsorbate's atoms vibrate harmonically on a rigid slab, with imaginary modes and those under 50 cm⁻¹ raised to that, which understates the entropy of what is loosely bound. They leave out the layer's own vibrations and the entropy of its arrangements. The products apart have no energy here, so no rise to them is counted.", "°C": [200, 300, 400], "forward": {"rev-vdW-DF2_zero_point_change_to_the_top_eV": -0.15, "rev-vdW-DF2_prefactor_over_the_top_at_300_°C_per_s": "3.3e+11", "log10_rate_constant_per_s": {"rev-vdW-DF2": [4.8, 6.0, 6.8], "r²SCAN+rVV10": [6.3, 7.3, 7.9], "optB88-vdW": [3.6, 5.0, 6.0], "RPBE": [-2.0, 0.4, 2.0], "range": [8.3, 6.9, 5.9], "range_without_RPBE": [2.7, 2.3, 1.9]}}, "from_the_gas": {"about": "Of an ideal gas that is trapped at every collision, and then either leaves or takes this step, on 15 sites a nm². It assumes a free way to where the path begins, which may be a ready hole in the layer, so the real chance may be orders of magnitude lower.", "collisions_per_site_and_s_at_10_Pa": [10000.0, 9500.0, 8700.0], "log10_chance_per_collision_if_the_way_in_is_free": {"rev-vdW-DF2": [-5.3, -5.1, -4.9], "r²SCAN+rVV10": [-2.5, -2.8, -3.0], "optB88-vdW": [-5.0, -4.9, -4.7], "RPBE": [-21.2, -18.2, -16.1], "range": [18.7, 15.4, 13.1], "range_without_RPBE": [2.8, 2.3, 1.9]}}}, "in_rev-vdW-DF2": {"apart": {"CH3CH(CH3)OH*": "no bond to the slab", "H*": "H to 1 Ir"}, "along_the_path": {"before": {"eV_against_the_top_on_the_structures_mesh": -0.81, "parting_C1–H3_Å": 1.1, "bonded": "no bond to the slab"}, "top": {"eV_against_the_top_on_the_structures_mesh": 0.0, "parting_C1–H3_Å": 1.47, "bonded": "C to 1 Ir; H to 1 Ir"}, "after": {"eV_against_the_top_on_the_structures_mesh": -0.55, "parting_C1–H3_Å": 2.32, "bonded": "C to 1 Ir; H to 2 Ir"}}, "at_the_top": {"bonds_to_the_slab_Å": {"C1–Ir(s)": [2.29], "H3–Ir(s)": [1.65]}, "own_bonds_Å": {"C1–C5": 1.52, "C5–C7": 1.52, "C5–O11": 1.45}, "bader_charge_e": 0.01, "bader_charges_e": {"C1": -0.13, "C5": 0.47, "C7": 0.01, "O11": -1.03}, "work_function_eV": {"the_layer_alone": 4.01, "with_it": 3.63}, "wavenumbers_cm-1": "842i 81 90 105 146 168 226 335 352 394 412 576 615 749 798 906 983 996 1074 1143 1157 1226 1277 1333 1360 1388 1410 1426 1943 2834 2859 2911 2971 2998 3012 3335", "to_the_nearest_spectators_Å": ["H2–H(l) 2.38", "O11–H(l) 2.60", "H10–H(l) 2.71"], "structure_Å": "C1 0.00 0.00 2.26; H2 0.12 -1.09 2.22; H3 0.48 1.05 1.35; H4 0.84 0.37 2.88; C5 -1.31 0.38 2.95; H6 -1.31 -0.14 3.93; C7 -1.48 1.87 3.20; H8 -0.65 2.25 3.80; H9 -2.43 2.06 3.73; H10 -1.51 2.42 2.24; O11 -2.48 -0.09 2.24; H12 -2.36 -1.04 2.01; Ir(s) 0.07 0.22 -0.02; H(l) 0.53 -3.40 2.62; H(l) -4.59 1.43 2.37; H(l) -0.23 4.79 2.55"}}, "notes": ["CH3CH(CH3)OH* is bound differently on the clean face (O to 1 Ir), so the two faces' values are of unlike states.", "Some of the clean face's values are from a cell of another width.", "In RPBE the reactant lies above the free molecule at this structure, so barriers and rates from that state mean little there."], "doubts": ["The barrier to getting through the layer from the gas has no estimate here, and may be what limits this step."], "run_times": ["a search for a fragment's layers with the learned potential PET-MAD (241 atoms): 2,875 s on 16 vCPUs (AMD EPYC).", "anneals by molecular dynamics, and relaxations with a learned potential, and not DFT (189 atoms): 151 s on one shared H100.", "relaxations with a learned potential, and not DFT (189 atoms): 2 s on one shared H100.", "rev-vdW-DF2 relaxation of a slab in our DFT code, 4 runs (189 atoms): 233 to 504 s each on 16 vCPUs (AMD EPYC).", "a run of our DFT code that needed more memory, 2 runs (189 atoms): 253 to 425 s each on 16 vCPUs (AMD EPYC).", "rev-vdW-DF2 single point on a slab in our DFT code, with a search for lower electronic states, 3 runs (189 to 201 atoms): 839 to 933 s each on 32 vCPUs (AMD EPYC).", "a search for a fragment's poses with the learned potential PET-MAD (162 atoms): 1,286 s on 16 vCPUs (Intel Xeon).", "a search for a step's saddles with the learned potential PET-MAD, 2 runs (162 to 201 atoms): 1,640 to 3,446 s each on 16 vCPUs (AMD EPYC, Intel Xeon).", "a search for a fragment's poses among spectators with the learned potential PET-MAD (201 atoms): 773 s on 16 vCPUs (AMD EPYC).", "rev-vdW-DF2 search for a saddle and its ends in our DFT code, with the learned potential PET-MAD choosing the steps (201 atoms): 2,602 s on 16 vCPUs (AMD EPYC).", "r²SCAN+rVV10 single point on a slab in our DFT code, with a search for lower electronic states (189 atoms): 792 s on 16 vCPUs (AMD EPYC).", "optB88-vdW single point on a slab in our DFT code, with a search for lower electronic states (189 atoms): 238 s on 16 vCPUs (AMD EPYC).", "RPBE single point on a slab in our DFT code, with a search for lower electronic states (189 atoms): 256 s on 16 vCPUs (AMD EPYC).", "rev-vdW-DF2 single point on a slab in our DFT code, with a search for lower electronic states (189 atoms): 169 s on 16 vCPUs (AMD EPYC).", "r²SCAN+rVV10 single point on a slab in our DFT code, with a search for lower electronic states (201 atoms): 442 s on 32 vCPUs (AMD EPYC).", "optB88-vdW single point on a slab in our DFT code, with a search for lower electronic states (201 atoms): 151 s on 32 vCPUs (AMD EPYC).", "RPBE single point on a slab in our DFT code, with a search for lower electronic states (201 atoms): 102 s on 32 vCPUs (AMD EPYC).", "rev-vdW-DF2 force constants of an adsorbate by finite differences in our DFT code, 2 runs (201 atoms): 1,926 to 2,427 s each on 16 vCPUs (AMD EPYC, Intel Xeon)."]}